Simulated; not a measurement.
{"material": "amorphous Ge₀.₉Si₀.₁O₂ on 4H-SiC", "family": "amorphous insulators on GaN and silicon carbide", "design": {"channel": "4H-SiC", "host": "Ge", "guest": "Si", "share": 0.1, "nitrogen": 0}, "what": "one periodic stack of amorphous Ge₀.₉Si₀.₁O₂ and 4H-SiC(0001), with two interfaces", "formula": "C120Ge32H24O84Si124", "method": "Quenched from the melt with the learned potential PET-MAD, and partly relaxed in r²SCAN with the channel's inner planes held. The barriers use this stack's line-up, HSE06 edges for the channel, and dielectric-dependent PBE0 edges for the vibrating glass. The channel is two mirrored halves, whose backs are capped with hydrogen and face each other across a gap.", "check_against_measurements": {"summary": "Barriers for holes were compared with 18 photoemission values from three groups, mostly of simple oxides on GaN. A change of insulator within one group's values was 0.63 eV off, against 1.03 eV for predicting no change, but among the metal oxides alone it was hardly better than predicting no change. Barriers for electrons failed the same check (1.6 eV off, no better than no change), and oxynitrides, the interface's own dipole and the other properties are unchecked.", "properties": {"barrier for holes": {"bar": "missed, with an error in a change of 0.63 eV, where 0.5 was allowed and predicting no change gives 1.03", "least_change_taken_as_resolved": "0.65 eV"}}, "failed": {"barrier for electrons": "an error in a change of 1.63 eV, against a bar of 0.50 and 1.60 for predicting no change"}}, "known_limit": "Against 12 measured cases on GaN and SiC, ten of this method's conduction edges were within about 0.8 eV, as often high as low. MgO's was about 3 eV too low, and that of an oxide of Al and Ti 1.5 eV too high. So a change in the barrier for electrons between insulators was no better than predicting none.", "caveats": ["By our own rule, a cell is partly crystallised if its cations' strongest Bragg peak is over half a perfect crystal's. Glassy ones have 0.15 to 0.4 of it, and some lie between.", "The hybrid's gaps of these glasses can miss those of real films by about 2 eV either way. Silica's is 9.9 eV against a measured 8.9 (Afanas'ev and Stesmans, 2000), and MgO's barriers on GaN are 2.3 eV for holes and 0.1 for electrons, against a measured 1.2 and 2.8 (Supardan and colleagues, 2019)."], "quench_ps": 13.8, "partly_crystallised": false, "strongest_bragg_peak_of_the_cations": 0.254, "barriers_ev": {"electrons": 0.597, "holes": 3.528}, "r2scan_gap_at_one_k_point_ev": 2.339, "largest_force_left_ev_angstrom": 0.086, "structure_from_learned_potential": {"lattice_angstrom": [[9.228, 5.328, 0.0], [-9.228, 5.328, 0.0], [0.0, 0.0, 46.453]], "sites_fractional": [["Si", 0.002, 0.5095, 0.5896], ["Si", 0.1696, 0.8354, 0.5883], ["Si", 0.0069, 0.0025, 0.5921], ["Si", 0.1768, 0.3408, 0.5922], ["Si", 0.3359, 0.6703, 0.5873], ["Si", 0.3344, 0.1677, 0.5898], ["Si", 0.5012, 0.5053, 0.5876], ["Si", 0.6667, 0.8384, 0.5895], ["Si", 0.4974, 0.9993, 0.59], ["Si", 0.6633, 0.3351, 0.5899], ["Si", 0.8258, 0.6628, 0.5903], ["Si", 0.8337, 0.1745, 0.5915], ["C", 0.1682, 0.6699, 0.5749], ["C", 0.3344, 0.0029, 0.5755], ["C", 0.1682, 0.1701, 0.5774], ["C", 0.3342, 0.5028, 0.5755], ["C", 0.5022, 0.8378, 0.5751], ["C", 0.4984, 0.3349, 0.5758], ["C", 0.6674, 0.6725, 0.5754], ["C", 0.8389, 0.0064, 0.5787], ["C", 0.6649, 0.1679, 0.5773], ["C", 0.8316, 0.5001, 0.576], ["C", 0.9982, 0.8323, 0.5779], ["C", 0.0051, 0.3393, 0.5789], ["Si", 0.1666, 0.6671, 0.535], ["Si", 0.3338, 0.0007, 0.5354], ["Si", 0.1666, 0.1673, 0.5364], ["Si", 0.3329, 0.4998, 0.5353], ["Si", 0.5006, 0.8343, 0.5352], ["Si", 0.4995, 0.333, 0.5355], ["Si", 0.667, 0.6679, 0.5354], ["Si", 0.8349, 0.0015, 0.5367], ["Si", 0.6661, 0.1667, 0.5362], ["Si", 0.8329, 0.4999, 0.5357], ["Si", 0.9992, 0.833, 0.5363], ["Si", 0.0011, 0.3342, 0.5368], ["C", 0.1667, 0.5, 0.5223], ["C", 0.3333, 0.8333, 0.5223], ["C", 0.1667, 1.0, 0.5223], ["C", 0.3333, 0.3333, 0.5223], ["C", 0.5, 0.6667, 0.5223], ["C", 0.5, 0.1667, 0.5223], ["C", 0.6667, 0.5, 0.5223], ["C", 0.8333, 0.8333, 0.5223], ["C", 0.6667, 1.0, 0.5223], ["C", 0.8333, 0.3333, 0.5223], ["C", 0.0, 0.6667, 0.5223], ["C", 0.0, 0.1667, 0.5223], ["Si", 0.1667, 0.5, 0.4815], ["Si", 0.3333, 0.8333, 0.4815], ["Si", 0.1667, 1.0, 0.4815], ["Si", 0.3333, 0.3333, 0.4815], ["Si", 0.5, 0.6667, 0.4815], ["Si", 0.5, 0.1667, 0.4815], ["Si", 0.6667, 0.5, 0.4815], ["Si", 0.8333, 0.8333, 0.4815], ["Si", 0.6667, 1.0, 0.4815], ["Si", 0.8333, 0.3333, 0.4815], ["Si", 0.0, 0.6667, 0.4815], ["Si", 0.0, 0.1667, 0.4815], ["C", 0.1667, 0.6667, 0.468], ["C", 0.3333, 0.0, 0.468], ["C", 0.1667, 0.1667, 0.468], ["C", 0.3333, 0.5, 0.468], ["C", 0.5, 0.8333, 0.468], ["C", 0.5, 0.3333, 0.468], ["C", 0.6667, 0.6667, 0.468], ["C", 0.8333, 0.0, 0.468], ["C", 0.6667, 0.1667, 0.468], ["C", 0.8333, 0.5, 0.468], ["C", 0.0, 0.8333, 0.468], ["C", 0.0, 0.3333, 0.468], ["Si", 0.1667, 0.6667, 0.4273], ["Si", 0.3333, 0.0, 0.4273], ["Si", 0.1667, 0.1667, 0.4273], ["Si", 0.3333, 0.5, 0.4273], ["Si", 0.5, 0.8333, 0.4273], ["Si", 0.5, 0.3333, 0.4273], ["Si", 0.6667, 0.6667, 0.4273], ["Si", 0.8333, 0.0, 0.4273], ["Si", 0.6667, 0.1667, 0.4273], ["Si", 0.8333, 0.5, 0.4273], ["Si", 0.0, 0.8333, 0.4273], ["Si", 0.0, 0.3333, 0.4273], ["C", 1.0, 0.5, 0.4139], ["C", 0.1667, 0.8333, 0.4139], ["C", 0.0, 0.0, 0.4139], ["C", 0.1667, 0.3333, 0.4139], ["C", 0.3333, 0.6667, 0.4139], ["C", 0.3333, 0.1667, 0.4139], ["C", 0.5, 0.5, 0.4139], ["C", 0.6667, 0.8333, 0.4139], ["C", 0.5, 1.0, 0.4139], ["C", 0.6667, 0.3333, 0.4139], ["C", 0.8333, 0.6667, 0.4139], ["C", 0.8333, 0.1667, 0.4139], ["Si", 1.0, 0.5, 0.3731], ["Si", 0.1667, 0.8333, 0.3731], ["Si", 0.0, 0.0, 0.3731], ["Si", 0.1667, 0.3333, 0.3731], ["Si", 0.3333, 0.6667, 0.3731], ["Si", 0.3333, 0.1667, 0.3731], ["Si", 0.5, 0.5, 0.3731], ["Si", 0.6667, 0.8333, 0.3731], ["Si", 0.5, 1.0, 0.3731], ["Si", 0.6667, 0.3333, 0.3731], ["Si", 0.8333, 0.6667, 0.3731], ["Si", 0.8333, 0.1667, 0.3731], ["C", 0.1667, 0.6667, 0.3595], ["C", 0.3333, 0.0, 0.3595], ["C", 0.1667, 0.1667, 0.3595], ["C", 0.3333, 0.5, 0.3595], ["C", 0.5, 0.8333, 0.3595], ["C", 0.5, 0.3333, 0.3595], ["C", 0.6667, 0.6667, 0.3595], ["C", 0.8333, 0.0, 0.3595], ["C", 0.6667, 0.1667, 0.3595], ["C", 0.8333, 0.5, 0.3595], ["C", 0.0, 0.8333, 0.3595], ["C", 0.0, 0.3333, 0.3595], ["H", 0.1667, 0.6667, 0.3365], ["H", 0.3333, 0.0, 0.3365], ["H", 0.1667, 0.1667, 0.3365], ["H", 0.3333, 0.5, 0.3365], ["H", 0.5, 0.8333, 0.3365], ["H", 0.5, 0.3333, 0.3365], ["H", 0.6667, 0.6667, 0.3365], ["H", 0.8333, 0.0, 0.3365], ["H", 0.6667, 0.1667, 0.3365], ["H", 0.8333, 0.5, 0.3365], ["H", 0.0, 0.8333, 0.3365], ["H", 0.0, 0.3333, 0.3365], ["Si", 0.0038, 0.5051, 0.0016], ["Si", 0.1717, 0.8397, 0.0006], ["Si", 0.9997, 0.9946, 0.9976], ["Si", 0.1678, 0.3352, 0.0006], ["Si", 0.3375, 0.6701, 0.9999], ["Si", 0.3349, 0.1704, 0.0015], ["Si", 0.5012, 0.5023, 0.001], ["Si", 0.6595, 0.8317, 0.9979], ["Si", 0.4997, 0.0049, 0.0006], ["Si", 0.6704, 0.3365, 0.0001], ["Si", 0.8345, 0.6674, 0.0005], ["Si", 0.8354, 0.1709, 0.9989], ["C", 0.1706, 0.6717, 0.0133], ["C", 0.3348, 0.0044, 0.0145], ["C", 0.1636, 0.1646, 0.0131], ["C", 0.3341, 0.5016, 0.0142], ["C", 0.5006, 0.8378, 0.0138], ["C", 0.5036, 0.336, 0.0139], ["C", 0.6675, 0.6696, 0.013], ["C", 0.8331, 0.9999, 0.0105], ["C", 0.6689, 0.169, 0.0134], ["C", 0.8347, 0.5022, 0.0143], ["C", 0.0017, 0.8336, 0.0135], ["C", 0.0016, 0.3352, 0.0137], ["Si", 0.1675, 0.6677, 0.0541], ["Si", 0.3336, 0.0006, 0.0547], ["Si", 0.1653, 0.1657, 0.054], ["Si", 0.3334, 0.5003, 0.0544], ["Si", 0.5004, 0.8341, 0.0541], ["Si", 0.501, 0.3339, 0.0544], ["Si", 0.6667, 0.6674, 0.0539], ["Si", 0.8333, 0.9999, 0.0529], ["Si", 0.6672, 0.167, 0.0541], ["Si", 0.8332, 0.5003, 0.0545], ["Si", 0.0003, 0.8336, 0.0541], ["Si", 0.0002, 0.3333, 0.0542], ["C", 0.1667, 0.5, 0.0676], ["C", 0.3333, 0.8333, 0.0676], ["C", 0.1667, 1.0, 0.0676], ["C", 0.3333, 0.3333, 0.0676], ["C", 0.5, 0.6667, 0.0676], ["C", 0.5, 0.1667, 0.0676], ["C", 0.6667, 0.5, 0.0676], ["C", 0.8333, 0.8333, 0.0676], ["C", 0.6667, 1.0, 0.0676], ["C", 0.8333, 0.3333, 0.0676], ["C", 0.0, 0.6667, 0.0676], ["C", 0.0, 0.1667, 0.0676], ["Si", 0.1667, 0.5, 0.1084], ["Si", 0.3333, 0.8333, 0.1084], ["Si", 0.1667, 1.0, 0.1084], ["Si", 0.3333, 0.3333, 0.1084], ["Si", 0.5, 0.6667, 0.1084], ["Si", 0.5, 0.1667, 0.1084], ["Si", 0.6667, 0.5, 0.1084], ["Si", 0.8333, 0.8333, 0.1084], ["Si", 0.6667, 1.0, 0.1084], ["Si", 0.8333, 0.3333, 0.1084], ["Si", 0.0, 0.6667, 0.1084], ["Si", 0.0, 0.1667, 0.1084], ["C", 0.1667, 0.6667, 0.122], ["C", 0.3333, 0.0, 0.122], ["C", 0.1667, 0.1667, 0.122], ["C", 0.3333, 0.5, 0.122], ["C", 0.5, 0.8333, 0.122], ["C", 0.5, 0.3333, 0.122], ["C", 0.6667, 0.6667, 0.122], ["C", 0.8333, 0.0, 0.122], ["C", 0.6667, 0.1667, 0.122], ["C", 0.8333, 0.5, 0.122], ["C", 0.0, 0.8333, 0.122], ["C", 0.0, 0.3333, 0.122], ["Si", 0.1667, 0.6667, 0.1626], ["Si", 0.3333, 0.0, 0.1626], ["Si", 0.1667, 0.1667, 0.1626], ["Si", 0.3333, 0.5, 0.1626], ["Si", 0.5, 0.8333, 0.1626], ["Si", 0.5, 0.3333, 0.1626], ["Si", 0.6667, 0.6667, 0.1626], ["Si", 0.8333, 0.0, 0.1626], ["Si", 0.6667, 0.1667, 0.1626], ["Si", 0.8333, 0.5, 0.1626], ["Si", 0.0, 0.8333, 0.1626], ["Si", 0.0, 0.3333, 0.1626], ["C", 1.0, 0.5, 0.176], ["C", 0.1667, 0.8333, 0.176], ["C", 0.0, 0.0, 0.176], ["C", 0.1667, 0.3333, 0.176], ["C", 0.3333, 0.6667, 0.176], ["C", 0.3333, 0.1667, 0.176], ["C", 0.5, 0.5, 0.176], ["C", 0.6667, 0.8333, 0.176], ["C", 0.5, 1.0, 0.176], ["C", 0.6667, 0.3333, 0.176], ["C", 0.8333, 0.6667, 0.176], ["C", 0.8333, 0.1667, 0.176], ["Si", 1.0, 0.5, 0.2168], ["Si", 0.1667, 0.8333, 0.2168], ["Si", 0.0, 0.0, 0.2168], ["Si", 0.1667, 0.3333, 0.2168], ["Si", 0.3333, 0.6667, 0.2168], ["Si", 0.3333, 0.1667, 0.2168], ["Si", 0.5, 0.5, 0.2168], ["Si", 0.6667, 0.8333, 0.2168], ["Si", 0.5, 1.0, 0.2168], ["Si", 0.6667, 0.3333, 0.2168], ["Si", 0.8333, 0.6667, 0.2168], ["Si", 0.8333, 0.1667, 0.2168], ["C", 0.1667, 0.6667, 0.2304], ["C", 0.3333, 0.0, 0.2304], ["C", 0.1667, 0.1667, 0.2304], ["C", 0.3333, 0.5, 0.2304], ["C", 0.5, 0.8333, 0.2304], ["C", 0.5, 0.3333, 0.2304], ["C", 0.6667, 0.6667, 0.2304], ["C", 0.8333, 0.0, 0.2304], ["C", 0.6667, 0.1667, 0.2304], ["C", 0.8333, 0.5, 0.2304], ["C", 0.0, 0.8333, 0.2304], ["C", 0.0, 0.3333, 0.2304], ["H", 0.1667, 0.6667, 0.2534], ["H", 0.3333, 0.0, 0.2534], ["H", 0.1667, 0.1667, 0.2534], ["H", 0.3333, 0.5, 0.2534], ["H", 0.5, 0.8333, 0.2534], ["H", 0.5, 0.3333, 0.2534], ["H", 0.6667, 0.6667, 0.2534], ["H", 0.8333, 0.0, 0.2534], ["H", 0.6667, 0.1667, 0.2534], ["H", 0.8333, 0.5, 0.2534], ["H", 0.0, 0.8333, 0.2534], ["H", 0.0, 0.3333, 0.2534], ["O", 0.1804, 0.3348, 0.9652], ["Ge", 0.3364, 0.9506, 0.9416], ["O", 0.88, 0.9109, 0.7495], ["O", 0.1961, 0.6805, 0.6654], ["O", 0.3313, 0.1593, 0.6254], ["O", 0.0227, 0.4683, 0.8225], ["O", 0.0393, 0.7414, 0.824], ["O", 0.6342, 0.8165, 0.9631], ["O", 0.757, 0.272, 0.7944], ["O", 0.282, 0.4709, 0.7697], ["O", 0.8395, 0.5587, 0.8775], ["O", 0.7404, 0.311, 0.8512], ["Ge", 0.5739, 0.4672, 0.7058], ["Ge", 0.9501, 0.8064, 0.9416], ["O", 0.9072, 0.1741, 0.8338], ["O", 0.0381, 0.7356, 0.9201], ["O", 0.9995, 0.5025, 0.9666], ["O", 0.3427, 0.33, 0.9152], ["Ge", 0.3356, 0.6817, 0.6966], ["Ge", 0.8988, 0.0063, 0.8335], ["O", 0.9863, 0.9388, 0.6867], ["Ge", 0.9225, 0.0908, 0.7562], ["O", 0.6488, 0.3415, 0.625], ["Ge", 0.3997, 0.8655, 0.8302], ["O", 0.4882, 0.0131, 0.9654], ["O", 0.0091, 0.7714, 0.7217], ["Ge", 0.7569, 0.8962, 0.8986], ["Ge", 0.3257, 0.0867, 0.7632], ["Ge", 0.6357, 0.4857, 0.6417], ["O", 0.1963, 0.1852, 0.6741], ["O", 0.6619, 0.8505, 0.6242], ["O", 0.5841, 0.4587, 0.8491], ["Ge", 0.0959, 0.6353, 0.8047], ["O", 0.7175, 0.4851, 0.6759], ["O", 0.3378, 0.677, 0.622], ["O", 0.8297, 0.648, 0.7744], ["O", 0.4863, 0.0824, 0.7655], ["O", 0.3271, 0.4967, 0.8618], ["O", 0.7938, 0.6368, 0.6247], ["Ge", 0.8615, 0.7467, 0.6913], ["O", 0.8384, 0.6672, 0.9652], ["O", 0.2669, 0.7767, 0.7165], ["O", 0.9976, 0.1735, 0.7233], ["O", 0.8518, 0.8227, 0.9126], ["Ge", 0.193, 0.8845, 0.7082], ["O", 0.4697, 0.4189, 0.6705], ["O", 0.3662, 0.8325, 0.9218], ["O", 0.4547, 0.7105, 0.7255], ["O", 0.9205, 0.4355, 0.6726], ["O", 0.2933, 0.3355, 0.8163], ["Ge", 0.8592, 0.3062, 0.8258], ["Ge", 0.9274, 0.6192, 0.747], ["O", 0.8409, 0.1946, 0.9635], ["Ge", 0.4014, 0.2214, 0.8978], ["O", 0.7462, 0.0614, 0.7612], ["O", 0.2614, 0.0416, 0.7281], ["Ge", 0.153, 0.9308, 0.8228], ["Ge", 0.3292, 0.6364, 0.8819], ["O", 0.4701, 0.814, 0.6702], ["O", 0.0069, 0.5397, 0.6241], ["O", 0.0302, 0.0009, 0.6278], ["Si", 0.0197, 0.5929, 0.6571], ["Ge", 0.8459, 0.2334, 0.6621], ["O", 0.3375, 0.2526, 0.7682], ["Ge", 0.3324, 0.8192, 0.6408], ["O", 0.6893, 0.3432, 0.9646], ["Ge", 0.391, 0.3883, 0.848], ["O", 0.5043, 0.5101, 0.6225], ["Ge", 0.9871, 0.1031, 0.6891], ["Ge", 0.282, 0.3762, 0.6622], ["O", 0.0662, 0.0155, 0.8391], ["Ge", 0.6337, 0.0943, 0.7839], ["Si", 0.6888, 0.4125, 0.8676], ["O", 0.0638, 0.198, 0.7807], ["O", 0.3381, 0.1841, 0.9663], ["O", 0.8167, 0.1898, 0.626], ["O", 0.5908, 0.3153, 0.8953], ["O", 0.6362, 0.9286, 0.9147], ["O", 0.7005, 0.7278, 0.6721], ["O", 0.8916, 0.3996, 0.9145], ["O", 0.2515, 0.9564, 0.6724], ["O", 0.4799, 0.9808, 0.6255], ["O", 0.1817, 0.8643, 0.9652], ["Ge", 0.3367, 0.3391, 0.9515], ["O", 0.2711, 0.5, 0.6853], ["O", 0.4386, 0.4513, 0.728], ["Si", 0.7599, 0.3786, 0.6987], ["O", 0.3461, 0.6751, 0.9654], ["O", 0.813, 0.889, 0.8052], ["O", 0.1878, 0.842, 0.6236], ["O", 0.9706, 0.7052, 0.6682], ["O", 0.1855, 0.9643, 0.7858], ["O", 0.6075, 0.3309, 0.717], ["Si", 0.2408, 0.313, 0.7834], ["Ge", 0.485, 0.7772, 0.9381], ["O", 0.3279, 0.2178, 0.8643], ["O", 0.3181, 0.0543, 0.9148], ["O", 0.3187, 0.9716, 0.839], ["O", 0.9968, 0.9685, 0.962], ["O", 0.7885, 0.0252, 0.6749], ["O", 0.2076, 0.357, 0.6272], ["O", 0.7812, 0.9186, 0.8627], ["O", 0.0166, 0.2565, 0.6694], ["O", 0.5831, 0.6813, 0.7748], ["O", 0.8795, 0.4723, 0.724], ["Ge", 0.9853, 0.5781, 0.8992], ["O", 0.714, 0.2157, 0.6867], ["Ge", 0.8492, 0.3547, 0.9501], ["Ge", 0.189, 0.0466, 0.649], ["Ge", 0.6563, 0.8563, 0.661], ["O", 0.4369, 0.6395, 0.9114], ["O", 0.4903, 0.491, 0.9657], ["O", 0.2861, 0.7243, 0.8068], ["O", 0.0627, 0.6164, 0.7678], ["Ge", 0.4418, 0.5828, 0.7505], ["O", 0.5693, 0.9761, 0.8137], ["Ge", 0.7722, 0.7765, 0.7748], ["O", 0.4311, 0.7954, 0.8615], ["O", 0.1449, 0.5957, 0.8843], ["O", 0.7365, 0.6365, 0.719]]}, "structure_after_r2scan": {"lattice_angstrom": [[9.228, 5.328, 0.0], [-9.228, 5.328, 0.0], [0.0, 0.0, 46.453]], "sites_fractional": [["Si", 0.0005, 0.5053, 0.5893], ["Si", 0.1673, 0.8328, 0.588], ["Si", 0.0044, 0.998, 0.5918], ["Si", 0.1743, 0.336, 0.592], ["Si", 0.3342, 0.6677, 0.5876], ["Si", 0.3336, 0.165, 0.5896], ["Si", 0.5001, 0.5026, 0.5878], ["Si", 0.6649, 0.8341, 0.5895], ["Si", 0.4953, 0.9951, 0.5905], ["Si", 0.663, 0.3318, 0.5896], ["Si", 0.8252, 0.6595, 0.5901], ["Si", 0.8327, 0.1699, 0.5913], ["C", 0.1667, 0.6675, 0.575], ["C", 0.3333, 0.0001, 0.5756], ["C", 0.1668, 0.1666, 0.5773], ["C", 0.3329, 0.5002, 0.5759], ["C", 0.5009, 0.8347, 0.5753], ["C", 0.4978, 0.3327, 0.5758], ["C", 0.6664, 0.6694, 0.5754], ["C", 0.8369, 0.0026, 0.5786], ["C", 0.6638, 0.1642, 0.5776], ["C", 0.8312, 0.4972, 0.5758], ["C", 0.9966, 0.8292, 0.5775], ["C", 0.0035, 0.3357, 0.5787], ["Si", 0.1665, 0.6668, 0.5351], ["Si", 0.3338, 0.0002, 0.5354], ["Si", 0.1664, 0.1667, 0.5363], ["Si", 0.3329, 0.4995, 0.5355], ["Si", 0.5004, 0.8339, 0.5353], ["Si", 0.4993, 0.3327, 0.5355], ["Si", 0.6667, 0.6674, 0.5354], ["Si", 0.8346, 0.0007, 0.5366], ["Si", 0.6657, 0.1658, 0.5363], ["Si", 0.8328, 0.4994, 0.5356], ["Si", 0.9988, 0.8323, 0.5361], ["Si", 0.001, 0.3336, 0.5367], ["C", 0.1667, 0.5, 0.5223], ["C", 0.3333, 0.8333, 0.5223], ["C", 0.1667, 1.0, 0.5223], ["C", 0.3333, 0.3333, 0.5223], ["C", 0.5, 0.6667, 0.5223], ["C", 0.5, 0.1667, 0.5223], ["C", 0.6667, 0.5, 0.5223], ["C", 0.8333, 0.8333, 0.5223], ["C", 0.6667, 1.0, 0.5223], ["C", 0.8333, 0.3333, 0.5223], ["C", 0.0, 0.6667, 0.5223], ["C", 0.0, 0.1667, 0.5223], ["Si", 0.1667, 0.5, 0.4815], ["Si", 0.3333, 0.8333, 0.4815], ["Si", 0.1667, 1.0, 0.4815], ["Si", 0.3333, 0.3333, 0.4815], ["Si", 0.5, 0.6667, 0.4815], ["Si", 0.5, 0.1667, 0.4815], ["Si", 0.6667, 0.5, 0.4815], ["Si", 0.8333, 0.8333, 0.4815], ["Si", 0.6667, 1.0, 0.4815], ["Si", 0.8333, 0.3333, 0.4815], ["Si", 0.0, 0.6667, 0.4815], ["Si", 0.0, 0.1667, 0.4815], ["C", 0.1667, 0.6667, 0.468], ["C", 0.3333, 0.0, 0.468], ["C", 0.1667, 0.1667, 0.468], ["C", 0.3333, 0.5, 0.468], ["C", 0.5, 0.8333, 0.468], ["C", 0.5, 0.3333, 0.468], ["C", 0.6667, 0.6667, 0.468], ["C", 0.8333, 0.0, 0.468], ["C", 0.6667, 0.1667, 0.468], ["C", 0.8333, 0.5, 0.468], ["C", 0.0, 0.8333, 0.468], ["C", 0.0, 0.3333, 0.468], ["Si", 0.1667, 0.6667, 0.4273], ["Si", 0.3333, 0.0, 0.4273], ["Si", 0.1667, 0.1667, 0.4273], ["Si", 0.3333, 0.5, 0.4273], ["Si", 0.5, 0.8333, 0.4273], ["Si", 0.5, 0.3333, 0.4273], ["Si", 0.6667, 0.6667, 0.4273], ["Si", 0.8333, 0.0, 0.4273], ["Si", 0.6667, 0.1667, 0.4273], ["Si", 0.8333, 0.5, 0.4273], ["Si", 0.0, 0.8333, 0.4273], ["Si", 0.0, 0.3333, 0.4273], ["C", 1.0, 0.5, 0.4139], ["C", 0.1667, 0.8333, 0.4139], ["C", 0.0, 0.0, 0.4139], ["C", 0.1667, 0.3333, 0.4139], ["C", 0.3333, 0.6667, 0.4139], ["C", 0.3333, 0.1667, 0.4139], ["C", 0.5, 0.5, 0.4139], ["C", 0.6667, 0.8333, 0.4139], ["C", 0.5, 1.0, 0.4139], ["C", 0.6667, 0.3333, 0.4139], ["C", 0.8333, 0.6667, 0.4139], ["C", 0.8333, 0.1667, 0.4139], ["Si", 1.0, 0.5, 0.3731], ["Si", 0.1667, 0.8333, 0.3731], ["Si", 0.0, 0.0, 0.3731], ["Si", 0.1667, 0.3333, 0.3731], ["Si", 0.3333, 0.6667, 0.3731], ["Si", 0.3333, 0.1667, 0.3731], ["Si", 0.5, 0.5, 0.3731], ["Si", 0.6667, 0.8333, 0.3731], ["Si", 0.5, 1.0, 0.3731], ["Si", 0.6667, 0.3333, 0.3731], ["Si", 0.8333, 0.6667, 0.3731], ["Si", 0.8333, 0.1667, 0.3731], ["C", 0.1667, 0.6667, 0.3595], ["C", 0.3333, 0.0, 0.3595], ["C", 0.1667, 0.1667, 0.3595], ["C", 0.3333, 0.5, 0.3595], ["C", 0.5, 0.8333, 0.3595], ["C", 0.5, 0.3333, 0.3595], ["C", 0.6667, 0.6667, 0.3595], ["C", 0.8333, 0.0, 0.3595], ["C", 0.6667, 0.1667, 0.3595], ["C", 0.8333, 0.5, 0.3595], ["C", 0.0, 0.8333, 0.3595], ["C", 0.0, 0.3333, 0.3595], ["H", 0.1667, 0.6667, 0.3365], ["H", 0.3333, 0.0, 0.3365], ["H", 0.1667, 0.1667, 0.3365], ["H", 0.3333, 0.5, 0.3365], ["H", 0.5, 0.8333, 0.3365], ["H", 0.5, 0.3333, 0.3365], ["H", 0.6667, 0.6667, 0.3365], ["H", 0.8333, 0.0, 0.3365], ["H", 0.6667, 0.1667, 0.3365], ["H", 0.8333, 0.5, 0.3365], ["H", 0.0, 0.8333, 0.3365], ["H", 0.0, 0.3333, 0.3365], ["Si", 0.0017, 0.5016, 0.0015], ["Si", 0.1684, 0.8356, 0.0011], ["Si", 0.9999, 0.9933, 0.998], ["Si", 0.1663, 0.3329, 0.0007], ["Si", 0.3354, 0.667, 0.0002], ["Si", 0.3336, 0.1682, 0.0015], ["Si", 0.4999, 0.4998, 0.0008], ["Si", 0.6583, 0.8288, 0.9979], ["Si", 0.4977, 0.0017, 0.0007], ["Si", 0.6687, 0.3338, 0.0002], ["Si", 0.8337, 0.6651, 0.0005], ["Si", 0.8335, 0.1672, 0.9992], ["C", 0.1685, 0.6685, 0.0133], ["C", 0.3326, 0.0013, 0.0143], ["C", 0.1632, 0.1633, 0.0133], ["C", 0.3332, 0.4997, 0.0142], ["C", 0.4994, 0.8354, 0.0137], ["C", 0.5024, 0.334, 0.0139], ["C", 0.6666, 0.6671, 0.0127], ["C", 0.832, 0.9972, 0.0105], ["C", 0.6668, 0.1659, 0.0134], ["C", 0.8335, 0.5, 0.0143], ["C", 0.0003, 0.8313, 0.0138], ["C", 0.0002, 0.3325, 0.0137], ["Si", 0.167, 0.667, 0.0542], ["Si", 0.3331, 0.0002, 0.0546], ["Si", 0.1652, 0.1654, 0.054], ["Si", 0.3332, 0.5, 0.0543], ["Si", 0.5003, 0.8338, 0.0541], ["Si", 0.5009, 0.3336, 0.0543], ["Si", 0.6664, 0.6668, 0.0538], ["Si", 0.833, 0.9993, 0.053], ["Si", 0.6667, 0.1663, 0.054], ["Si", 0.833, 0.4999, 0.0544], ["Si", 0.0001, 0.8331, 0.0542], ["Si", 0.0, 0.3328, 0.0542], ["C", 0.1667, 0.5, 0.0676], ["C", 0.3333, 0.8333, 0.0676], ["C", 0.1667, 1.0, 0.0676], ["C", 0.3333, 0.3333, 0.0676], ["C", 0.5, 0.6667, 0.0676], ["C", 0.5, 0.1667, 0.0676], ["C", 0.6667, 0.5, 0.0676], ["C", 0.8333, 0.8333, 0.0676], ["C", 0.6667, 1.0, 0.0676], ["C", 0.8333, 0.3333, 0.0676], ["C", 0.0, 0.6667, 0.0676], ["C", 0.0, 0.1667, 0.0676], ["Si", 0.1667, 0.5, 0.1084], ["Si", 0.3333, 0.8333, 0.1084], ["Si", 0.1667, 1.0, 0.1084], ["Si", 0.3333, 0.3333, 0.1084], ["Si", 0.5, 0.6667, 0.1084], ["Si", 0.5, 0.1667, 0.1084], ["Si", 0.6667, 0.5, 0.1084], ["Si", 0.8333, 0.8333, 0.1084], ["Si", 0.6667, 1.0, 0.1084], ["Si", 0.8333, 0.3333, 0.1084], ["Si", 0.0, 0.6667, 0.1084], ["Si", 0.0, 0.1667, 0.1084], ["C", 0.1667, 0.6667, 0.122], ["C", 0.3333, 0.0, 0.122], ["C", 0.1667, 0.1667, 0.122], ["C", 0.3333, 0.5, 0.122], ["C", 0.5, 0.8333, 0.122], ["C", 0.5, 0.3333, 0.122], ["C", 0.6667, 0.6667, 0.122], ["C", 0.8333, 0.0, 0.122], ["C", 0.6667, 0.1667, 0.122], ["C", 0.8333, 0.5, 0.122], ["C", 0.0, 0.8333, 0.122], ["C", 0.0, 0.3333, 0.122], ["Si", 0.1667, 0.6667, 0.1626], ["Si", 0.3333, 0.0, 0.1626], ["Si", 0.1667, 0.1667, 0.1626], ["Si", 0.3333, 0.5, 0.1626], ["Si", 0.5, 0.8333, 0.1626], ["Si", 0.5, 0.3333, 0.1626], ["Si", 0.6667, 0.6667, 0.1626], ["Si", 0.8333, 0.0, 0.1626], ["Si", 0.6667, 0.1667, 0.1626], ["Si", 0.8333, 0.5, 0.1626], ["Si", 0.0, 0.8333, 0.1626], ["Si", 0.0, 0.3333, 0.1626], ["C", 1.0, 0.5, 0.176], ["C", 0.1667, 0.8333, 0.176], ["C", 0.0, 0.0, 0.176], ["C", 0.1667, 0.3333, 0.176], ["C", 0.3333, 0.6667, 0.176], ["C", 0.3333, 0.1667, 0.176], ["C", 0.5, 0.5, 0.176], ["C", 0.6667, 0.8333, 0.176], ["C", 0.5, 1.0, 0.176], ["C", 0.6667, 0.3333, 0.176], ["C", 0.8333, 0.6667, 0.176], ["C", 0.8333, 0.1667, 0.176], ["Si", 1.0, 0.5, 0.2168], ["Si", 0.1667, 0.8333, 0.2168], ["Si", 0.0, 0.0, 0.2168], ["Si", 0.1667, 0.3333, 0.2168], ["Si", 0.3333, 0.6667, 0.2168], ["Si", 0.3333, 0.1667, 0.2168], ["Si", 0.5, 0.5, 0.2168], ["Si", 0.6667, 0.8333, 0.2168], ["Si", 0.5, 1.0, 0.2168], ["Si", 0.6667, 0.3333, 0.2168], ["Si", 0.8333, 0.6667, 0.2168], ["Si", 0.8333, 0.1667, 0.2168], ["C", 0.1667, 0.6667, 0.2304], ["C", 0.3333, 0.0, 0.2304], ["C", 0.1667, 0.1667, 0.2304], ["C", 0.3333, 0.5, 0.2304], ["C", 0.5, 0.8333, 0.2304], ["C", 0.5, 0.3333, 0.2304], ["C", 0.6667, 0.6667, 0.2304], ["C", 0.8333, 0.0, 0.2304], ["C", 0.6667, 0.1667, 0.2304], ["C", 0.8333, 0.5, 0.2304], ["C", 0.0, 0.8333, 0.2304], ["C", 0.0, 0.3333, 0.2304], ["H", 0.1667, 0.6667, 0.2534], ["H", 0.3333, 0.0, 0.2534], ["H", 0.1667, 0.1667, 0.2534], ["H", 0.3333, 0.5, 0.2534], ["H", 0.5, 0.8333, 0.2534], ["H", 0.5, 0.3333, 0.2534], ["H", 0.6667, 0.6667, 0.2534], ["H", 0.8333, 0.0, 0.2534], ["H", 0.6667, 0.1667, 0.2534], ["H", 0.8333, 0.5, 0.2534], ["H", 0.0, 0.8333, 0.2534], ["H", 0.0, 0.3333, 0.2534], ["O", 0.1781, 0.3315, 0.9651], ["Ge", 0.3329, 0.9374, 0.9418], ["O", 0.857, 0.8741, 0.7493], ["O", 0.1906, 0.6637, 0.6654], ["O", 0.3299, 0.1535, 0.6252], ["O", 0.0, 0.4236, 0.8218], ["O", 0.0204, 0.7009, 0.8235], ["O", 0.6298, 0.8093, 0.9631], ["O", 0.7239, 0.2336, 0.7962], ["O", 0.261, 0.4287, 0.7692], ["O", 0.8269, 0.5348, 0.8777], ["O", 0.728, 0.281, 0.8532], ["Ge", 0.5578, 0.4381, 0.7051], ["Ge", 0.9689, 0.8057, 0.9432], ["O", 0.8764, 0.1283, 0.8323], ["O", 0.037, 0.7167, 0.9201], ["O", 0.9959, 0.4957, 0.9664], ["O", 0.3371, 0.3182, 0.9153], ["Ge", 0.3274, 0.6608, 0.6964], ["Ge", 0.8778, 0.9648, 0.8323], ["O", 0.9789, 0.9107, 0.6882], ["Ge", 0.9079, 0.0562, 0.7559], ["O", 0.6487, 0.3359, 0.6247], ["Ge", 0.3811, 0.8287, 0.8298], ["O", 0.4833, 0.0082, 0.9654], ["O", 0.9963, 0.7405, 0.7225], ["Ge", 0.7618, 0.8763, 0.8992], ["Ge", 0.3076, 0.0491, 0.7628], ["Ge", 0.6365, 0.4802, 0.6412], ["O", 0.1871, 0.1573, 0.6731], ["O", 0.6578, 0.8406, 0.6242], ["O", 0.5703, 0.4272, 0.8493], ["Ge", 0.0778, 0.5929, 0.8052], ["O", 0.7091, 0.4657, 0.6755], ["O", 0.3332, 0.6749, 0.6222], ["O", 0.8161, 0.6131, 0.7736], ["O", 0.4671, 0.0417, 0.7641], ["O", 0.3201, 0.4752, 0.8621], ["O", 0.7943, 0.6315, 0.6245], ["Ge", 0.8482, 0.7202, 0.692], ["O", 0.8419, 0.667, 0.9651], ["O", 0.2567, 0.7541, 0.7163], ["O", 0.9888, 0.1401, 0.7236], ["O", 0.8839, 0.8357, 0.9126], ["Ge", 0.178, 0.8577, 0.7073], ["O", 0.4583, 0.3973, 0.67], ["O", 0.3699, 0.8267, 0.9213], ["O", 0.4369, 0.6748, 0.7262], ["O", 0.9142, 0.4149, 0.6718], ["O", 0.2744, 0.3069, 0.8174], ["Ge", 0.8339, 0.2661, 0.8264], ["Ge", 0.9187, 0.5871, 0.7472], ["O", 0.8369, 0.1869, 0.9637], ["Ge", 0.389, 0.2025, 0.8989], ["O", 0.7358, 0.0359, 0.7615], ["O", 0.2457, 0.0148, 0.7274], ["Ge", 0.1319, 0.89, 0.8209], ["Ge", 0.3171, 0.612, 0.8825], ["O", 0.4663, 0.7988, 0.6712], ["O", 0.0057, 0.5331, 0.6238], ["O", 0.0266, 0.9909, 0.6275], ["Si", 0.0143, 0.574, 0.6572], ["Ge", 0.846, 0.2141, 0.6623], ["O", 0.3246, 0.2147, 0.7709], ["Ge", 0.3276, 0.8142, 0.6421], ["O", 0.6865, 0.3385, 0.9647], ["Ge", 0.3778, 0.3614, 0.8485], ["O", 0.5046, 0.5061, 0.6229], ["Ge", 0.9873, 0.0793, 0.6887], ["Ge", 0.2701, 0.352, 0.6621], ["O", 0.0502, 0.9822, 0.8358], ["Ge", 0.6138, 0.0573, 0.7835], ["Si", 0.6768, 0.3861, 0.8686], ["O", 0.0479, 0.156, 0.7812], ["O", 0.3369, 0.1814, 0.9662], ["O", 0.8196, 0.1799, 0.626], ["O", 0.5783, 0.2911, 0.8964], ["O", 0.631, 0.9003, 0.9128], ["O", 0.6927, 0.7064, 0.6713], ["O", 0.8847, 0.3828, 0.9147], ["O", 0.2515, 0.9367, 0.6721], ["O", 0.475, 0.9736, 0.6262], ["O", 0.1732, 0.8543, 0.9647], ["Ge", 0.3335, 0.3347, 0.9517], ["O", 0.2631, 0.4801, 0.6846], ["O", 0.4199, 0.4108, 0.728], ["Si", 0.7483, 0.3542, 0.6975], ["O", 0.3407, 0.6715, 0.9656], ["O", 0.7863, 0.84, 0.8054], ["O", 0.1834, 0.8426, 0.624], ["O", 0.9641, 0.6834, 0.6694], ["O", 0.1639, 0.9182, 0.7836], ["O", 0.5937, 0.3018, 0.7151], ["Si", 0.2237, 0.275, 0.7843], ["Ge", 0.4795, 0.7616, 0.9382], ["O", 0.3123, 0.1919, 0.8654], ["O", 0.301, 0.0353, 0.9158], ["O", 0.3007, 0.9373, 0.8364], ["O", 0.0009, 0.9675, 0.9626], ["O", 0.7894, 0.0058, 0.6741], ["O", 0.2012, 0.3448, 0.6272], ["O", 0.7724, 0.8782, 0.8627], ["O", 0.0157, 0.2389, 0.6712], ["O", 0.5628, 0.6355, 0.7744], ["O", 0.8649, 0.4429, 0.7235], ["Ge", 0.9766, 0.5597, 0.8992], ["O", 0.7096, 0.1934, 0.6857], ["Ge", 0.8449, 0.3463, 0.9506], ["Ge", 0.1873, 0.0216, 0.6464], ["Ge", 0.6505, 0.8379, 0.661], ["O", 0.419, 0.6152, 0.9129], ["O", 0.4874, 0.4874, 0.9654], ["O", 0.2669, 0.6791, 0.8083], ["O", 0.0478, 0.5749, 0.768], ["Ge", 0.4203, 0.5417, 0.7501], ["O", 0.5481, 0.9328, 0.8122], ["Ge", 0.7515, 0.7359, 0.774], ["O", 0.417, 0.7713, 0.8621], ["O", 0.1329, 0.5721, 0.8833], ["O", 0.7159, 0.6092, 0.7187]]}, "definitions": "The barrier for holes is the channel's valence edge less the insulator's, and that for electrons is the insulator's conduction edge less the channel's. By our own rule, the glass's valence edge passes over one filled level for every 20 anions, which in oxides usually puts it 0.2 to 0.7 eV under the highest, and with nitrogen can put it further. Its conduction edge passes over up to as many empty levels that are spread over fewer than ten atoms.", "run_times": ["r²SCAN and HSE06 on the channel's crystal (8 atoms): 8 s on 16 vCPUs (Intel Xeon).", "melt, quench and vibrations of the glass with PET-MAD, 6 runs (114 atoms): 1,705 to 5,040 s each on 4 vCPUs (AMD EPYC, Intel Xeon).", "r²SCAN relaxation of the glass in the DFT code, 6 runs (114 atoms): 172 to 354 s each on 16 vCPUs (AMD EPYC, Intel Xeon).", "levels of the glass in the DFT code, once with HSE06 and twice with dielectric-dependent PBE0, 6 runs (114 atoms): 438 to 730 s each on 16 vCPUs (AMD EPYC, Intel Xeon).", "melt and quench of the insulator on the channel with PET-MAD, 10 runs (288 atoms): 1,258 to 2,135 s each on 16 vCPUs (AMD EPYC).", "r²SCAN relaxation of the stack in the DFT code, 10 runs (384 atoms): 231 to 1,020 s each on 16 vCPUs (Intel Xeon)."]}